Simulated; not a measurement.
{"series": "Capture at the levels of P_Ge–v_Si in SiGe, ordered as zinc blende (the real alloy is random)", "what_changes": "the charge", "about": "These values are gathered from the members' own records, and the series may have further members that aren't given here. A pair of members is compared in the methods that have both. The methods disagree on it if two put it in opposite orders, each by more than any stated margin, and it's otherwise too close to tell if one is within that margin. Signs are counted likewise. A percentage is null where the mean size is within the margin. Agreement between methods doesn't show that they're right.", "quantities": [{"quantity": "the level above the valence band, in eV", "methods_and_checks": ["DFT, in supercells of 120 to 224 sites, with the screened hybrid HSE06, r²SCAN with 1/ε∞ of exact exchange (DD-r²SCAN), the middle-range hybrid HISS and plain r²SCAN. Each has its own band edges and its own curves, along the line between the two charges' minima. A small v is a vacancy. HSE06's levels passed their lab check, missing 55 measured ones, mostly in Si, Ge and GaN, by 0.13 eV on average (10% of the gap), while HISS's and r²SCAN's failed it. HSE06's differences within a host missed by 0.14 eV, nearly their own mean size, its only three in oxides were about 0.4 eV too shallow, and no gate oxide or silicon nitride was checked."], "members": [{"member": "(+1/0)", "note": "It's outside the gap in r²SCAN.", "HSE06": 0.11}, {"member": "(0/-1)", "note": "Its own record has further notes.", "HSE06": 0.47, "DD-r²SCAN": 0.42, "r²SCAN": 0.28}, {"member": "(-1/-2)", "note": "Its own record has further notes.", "HSE06": 0.86, "DD-r²SCAN": 0.86, "r²SCAN": 0.65}], "agreement": {"margin": 0.03, "all methods": {"on_each_member's_sign": {"agree": 3, "disagree": 0}, "on_each_pair's_order": {"agree": 3, "disagree": 0}}, "DD-r²SCAN against HSE06": {"on_each_member's_sign": {"disagree": 0}, "on_each_pair's_order": {"disagree": 0}, "mean_difference": -0.025, "mean_absolute_difference_as_percent_of_the_mean_size": 3.8, "mean_absolute_difference_in_changes_between_members_as_percent_of_their_mean_size": 12.8}, "r²SCAN against HSE06": {"on_each_member's_sign": {"disagree": 0}, "on_each_pair's_order": {"disagree": 0}, "mean_absolute_difference_as_percent_of_the_mean_size": 30.1, "mean_absolute_difference_in_changes_between_members_as_percent_of_their_mean_size": 5.1}}}, {"quantity": "the mean of the two charges' relaxation energies, in eV", "methods_and_checks": ["DFT, in supercells of 120 to 224 sites, with the screened hybrid HSE06, r²SCAN with 1/ε∞ of exact exchange (DD-r²SCAN), the middle-range hybrid HISS and plain r²SCAN. Each has its own band edges and its own curves, along the line between the two charges' minima. A small v is a vacancy. These missed their lab check: 20 in HSE06, mostly in GaN, were too large by 0.17 eV on average (53% of their mean), as an offset and not a factor, though changes within a host were good to 28%."], "members": [{"member": "(+1/0)", "HSE06": 0.14}, {"member": "(0/-1)", "note": "Its own record has further notes.", "HSE06": 0.16, "DD-r²SCAN": 0.14, "r²SCAN": 0.09}, {"member": "(-1/-2)", "note": "Its own record has further notes.", "HSE06": 0.16, "DD-r²SCAN": 0.15, "r²SCAN": 0.11}], "agreement": {"margin": 0.03, "all methods": {"on_each_member's_sign": {"agree": 3, "disagree": 0}, "on_each_pair's_order": {"agree": 0, "disagree": 0, "too_close_to_tell": 3}}, "DD-r²SCAN against HSE06": {"on_each_member's_sign": {"disagree": 0}, "on_each_pair's_order": {"agree": 0, "disagree": 0}, "mean_difference": -0.015, "mean_absolute_difference_as_percent_of_the_mean_size": 9.4, "mean_absolute_difference_in_changes_between_members_as_percent_of_their_mean_size": null}, "r²SCAN against HSE06": {"on_each_member's_sign": {"disagree": 0}, "on_each_pair's_order": {"agree": 0, "disagree": 0}, "mean_difference": -0.06, "mean_absolute_difference_as_percent_of_the_mean_size": 37.5, "mean_absolute_difference_in_changes_between_members_as_percent_of_their_mean_size": null}}}, {"quantity": "the classical barrier to capturing an electron, in eV, where the level is in the gap and the curves give one under 2.5", "methods_and_checks": ["DFT, in supercells of 120 to 224 sites, with the screened hybrid HSE06, r²SCAN with 1/ε∞ of exact exchange (DD-r²SCAN), the middle-range hybrid HISS and plain r²SCAN. Each has its own band edges and its own curves, along the line between the two charges' minima. A small v is a vacancy. These missed their lab check: half of 16 in HSE06 were 0.12 to 2.3 eV where the measured activation energy is under 0.09, so a high one doesn't show that the real capture is slow."], "members": [{"member": "(+1/0)", "note": "HSE06's rests on an extended curve."}, {"member": "(0/-1)", "note": "Its own record has further notes. DD-r²SCAN's rests on an extended curve."}, {"member": "(-1/-2)", "note": "Its own record has further notes. HSE06's, DD-r²SCAN's and HISS's rest on an extended curve.", "HSE06": 0.01, "DD-r²SCAN": 0.02, "r²SCAN": 0.0}]}, {"quantity": "the classical barrier to capturing a hole, in eV, where the level is in the gap and the curves give one under 2.5", "methods_and_checks": ["DFT, in supercells of 120 to 224 sites, with the screened hybrid HSE06, r²SCAN with 1/ε∞ of exact exchange (DD-r²SCAN), the middle-range hybrid HISS and plain r²SCAN. Each has its own band edges and its own curves, along the line between the two charges' minima. A small v is a vacancy. These missed their lab check: half of 16 in HSE06 were 0.12 to 2.3 eV where the measured activation energy is under 0.09, so a high one doesn't show that the real capture is slow."], "members": [{"member": "(+1/0)", "note": "HISS's rests on an extended curve.", "HSE06": 0.0}, {"member": "(0/-1)", "note": "Its own record has further notes. HSE06's is 0.2 to 0.3, by where the extension begins. HISS's rests on an extended curve."}, {"member": "(-1/-2)", "note": "Its own record has further notes. HSE06's and DD-r²SCAN's rest on an extended curve."}]}]}